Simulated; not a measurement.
{"property": "capture of carriers at a defect's level", "host": "α-Al₂O₃", "formula": "Al2O3", "space_group": "R-3c", "defect": "C on a site of Al next to a vacancy of O", "symbol": "C_Al–v_O", "level": "(+3/+2)", "method": "Every value is calculated by DFT, and not measured, in our plane-wave PAW DFT code. Each is under its method's name: the screened hybrid HSE06; DD-r²SCAN, which is r²SCAN with a share of 1/ε∞ = 0.322 of unscreened exact exchange; the middle-range hybrid HISS; or plain r²SCAN, whose gap is too narrow. The cell has 190 sites, on r²SCAN's lattice, with one mean-value k-point and smooth cutoffs centred on 510 eV (HSE06 and HISS) and 540 eV (DD-r²SCAN and r²SCAN). Each charge's start came from a search of many sites, shapes and spins in r²SCAN and HSE06, on an earlier build. HSE06 relaxed those starts. To find two states that a downhill path joins, one charge's structure is then given the other charge and relaxed. Each method relaxed both states at those spins, and followed each along the line through the minima, with closed shells kept unpolarised. Lower electronic states were searched for at both minima's structures, and not at the other points. The points take a looser SCF tolerance than the default, which moved a test's energy by under 0.2 meV. Where the carrier leaves its orbital on the defect, the difference of the two curves is extended as a straight line. Levels have Kumagai and Oba's correction (Phys. Rev. B 89, 195205), and count from that method's own band edges. The ions beyond the cell are added, as a second vibration that a point charge displaces, to the relaxation energies, Huang–Rhys factors, light, barriers and cross-sections. Cross-sections follow Alkauskas, Yan and Van de Walle (Phys. Rev. B 90, 075202), on each method's anharmonic curves. All take HSE06's electron–phonon coupling with the bands within 26 meV of the edge, uncorrected for the cell's charge, and a point charge's Sommerfeld factor at HSE06's harmonic mean mass. That analysis is by our own code. There is no spin–orbit coupling, dispersion term, vibrational entropy or narrowing of the gap by vibrations.", "lab_check": {"result": "This kind missed most of the marks that were set before it was compared with measurements. Only its levels passed. The figures are HSE06's, mostly for Si, Ge and GaN, and no gate oxide or silicon nitride was checked.", "levels": "Passed in HSE06 and DD-r²SCAN, and missed in the other two. 55 of 57 were found, and missed by 0.13 eV on average (10% of the gap), and by up to 0.67. DD-r²SCAN's missed by 0.13, HISS's by 0.18 and r²SCAN's by 0.28. Differences within a host missed by 0.14 eV, which is 90% of their mean size, though those over 0.2 eV had the right sign in 93% of pairs. The only three in oxides (Ga₂O₃ and ZnO) were all about 0.4 eV too shallow (34 to 71% of their depth). HSE06's gaps of GaN and AlN are 8% too narrow, and the other hybrids' 5 to 16% too wide. Oxides' gaps may be further off.", "relaxation_energies": "Missed. 20 were too large by 0.17 eV on average (53% of the measured mean), as an offset and not a factor, and the other hybrids' were larger still. In GaN about 0.07 eV of that comes from how the measured ones are defined. Changes within a host were good to 28%, and those over 0.1 eV had the right sign in 96% of pairs. Ten phonon energies were 37% too low, largely as they leave out the ions beyond the cell.", "light": "Missed. All 16 energies were too low, by 0.45 eV on average (17%; DD-r²SCAN's missed by 12% and HISS's by 11%) and by up to 1.3 in ZnO, though changes over 0.2 eV within a host all had the right sign. Ten widths in GaN were within 11% on average, but their order was unreliable.", "cross_sections": "Missed badly. 30 of 44 got a value. The 16 that release under three times their relaxation energy were off by a median factor of 10, and by up to 10⁵. The other 14 were off by a median factor of about 6,000, and by up to 10¹⁰ or more, nearly all too low, as were all 7 at attractive centres.", "barriers": "Missed. The cross-sections' own had a value for only 11, which missed by 0.02 eV on average, or as much as their size. Of the 16 classical barriers on the curves, 8 were under 0.1 eV, and the rest were 0.12 to 2.3 eV. So a high barrier or a small cross-section here doesn't show that the real capture is slow."}, "known_error": "A random sample, of 69 levels of 25 defects, was repeated in HSE06 in a cell about twice as large, at one k-point. In gaps over 2 eV the levels moved by 0.3% of the gap on average, the relaxation energies by 1.5% of their mean and the barriers by 5% of theirs. In narrower gaps those were 1.3%, 7% and 27%, the last mostly in a few cases. Cross-sections typically moved under twofold, but at worst by over 10⁵ (in Ge). By the later, fuller set of those repeats, about one in nine distances between the minima, and one in seven Huang–Rhys factors, moved by 10% or more. Searching 26 crossings in all coordinates changed their barriers by about 20% of their mean, and lowered 5 by over 0.1 eV. In a small cell, VASP's HSE06 repeated 172 sums of the two relaxation energies to 0.3% of their mean in the wider gaps, and to 0.5% in the narrower. In one more it ended in another electronic state, and was 55% higher. A barrier that rests on an extended curve is rough. Searching 61 defects again, with three times the random moves, found a lower state at 7 of their 183 stable charges (4%).", "definitions": "Q is the mass-weighted distance along the straight line from the higher charge's minimum (x = 0) to the lower's (x = 1). A charge's relaxation energy is its energy at the other's structure above its own minimum. Its phonon energy is from the cell's curvature along Q about that minimum, and its Huang–Rhys factor counts the phonons in its relaxation. A barrier on the curves is the least classical energy at which the two states meet, with the carrier at its band's edge. Tunnelling or a crossing off the line can make a real activation energy far lower, and a repulsive centre's field adds to it. Marcus's is (released − λ)²/4λ, for the mean relaxation energy λ, where the two are within twofold. A capture is inverted if it releases more than the final charge's relaxation energy. Light's energies are vertical ones, between the level and that band's edge. They're given where they lie in the gap and both charges keep the carrier on the defect, and don't show that it glows. A width is at half height, for a Gaussian. It takes one vibration along the line for all those in the cell, and so is narrower than they would give wherever soft and stiff ones both take part. A cross-section is for direct capture by many phonons alone, into one final structure, and is the coefficient over √(3kT/m), with the density-of-states mass. It leaves out capture through excited or hydrogen-like states, other vibrations, Auger capture and light, so a real one can be far larger. The carrier is taken to be in its band, though many oxides trap holes by themselves. A host's atom between the sites, with an empty site beside it, has sometimes just swung aside by about 1 Å, with its bonds whole. A small v is a vacancy.", "notes_with_values_in_HSE06_unless_they_name_another_method": ["Some of these results are doubtful; see the notes after them."], "band_gap_eV": {"HSE06": 8.11, "DD-r²SCAN": 10.15, "HISS": 9.45, "r²SCAN": 7.15}, "level_above_valence_band_eV": {"HSE06": 4.04, "DD-r²SCAN": 5.1, "HISS": 4.76, "r²SCAN": 3.16}, "distance_between_the_minima_u½Å": {"HSE06": 1.89, "DD-r²SCAN": 1.88, "HISS": 1.9, "r²SCAN": 1.88}, "longest_move_of_an_atom_Å": {"HSE06": 0.23, "DD-r²SCAN": 0.23, "HISS": 0.23, "r²SCAN": 0.23}, "part_of_each_relaxation_energy_from_ions_beyond_the_cell_eV": 0.39, "states": [{"charge": 3, "net_spin_μB": 0, "structure_in_HSE06": "One Al lies between the sites, with 6 O at 1.81 to 2.03 Å. One C lies between the sites, with 3 O at 1.27 to 1.29 Å. A 6-fold site of Al is empty, 4.24 Å from the Al and 1.23 Å from the C. A 4-fold site of O is empty, 5.34 Å from the Al and 2.64 Å from the C. A 6-fold site of Al is empty, 1.59 Å from the Al and 1.42 Å from the C. Those two atoms are 3.00 Å apart.", "relaxation_energy_eV": {"HSE06": 1.76, "DD-r²SCAN": 1.85, "HISS": 1.87, "r²SCAN": 1.73}, "phonon_energy_meV": {"HSE06": 57, "DD-r²SCAN": 59, "HISS": 59, "r²SCAN": 57}, "Huang_Rhys_factor": {"HSE06": 28.0, "DD-r²SCAN": 28.0, "HISS": 29.0, "r²SCAN": 27.0}}, {"charge": 2, "net_spin_μB": 1, "structure_in_HSE06": "One Al lies between the sites, with 6 O at 1.81 to 2.02 Å. A 6-fold site of Al is empty, 4.24 Å from the Al and 1.24 Å from the C. A 4-fold site of O is empty, 5.34 Å from the Al and 2.65 Å from the C. A 6-fold site of Al is empty, 1.59 Å from the Al and 1.41 Å from the C. Those two atoms are 3.00 Å apart.", "relaxation_energy_eV": {"HSE06": 1.7, "DD-r²SCAN": 1.78, "HISS": 1.79, "r²SCAN": 1.64}, "phonon_energy_meV": {"HSE06": 57, "DD-r²SCAN": 58, "HISS": 58, "r²SCAN": 57}, "Huang_Rhys_factor": {"HSE06": 27.0, "DD-r²SCAN": 27.0, "HISS": 28.0, "r²SCAN": 26.0}}], "electron_capture": {"reaction": "C_Al–v_O(+3) + e⁻ → C_Al–v_O(+2)", "centre": "attractive", "energy_released_eV": {"HSE06": 4.07, "DD-r²SCAN": 5.05, "HISS": 4.69, "r²SCAN": 3.99}, "barrier_rests_on_an_extended_curve_in": "HSE06, DD-r²SCAN, HISS and r²SCAN", "barrier_on_the_curves_eV": {"HSE06": "0.9 to 1.5, by where the extension begins"}, "Marcus's_barrier_eV": {"HSE06": 0.79, "DD-r²SCAN": 1.45, "HISS": 1.11, "r²SCAN": 0.79}, "emitted_light_eV": {"HSE06": 2.38, "DD-r²SCAN": 3.28, "HISS": 2.89, "r²SCAN": 2.35}, "its_width_at_0_K_eV": {"HSE06": 0.76, "DD-r²SCAN": 0.8, "HISS": 0.8, "r²SCAN": 0.71}, "absorbed_light_that_frees_the_carrier_eV": {"HSE06": 5.84, "DD-r²SCAN": 6.9, "HISS": 6.56, "r²SCAN": 5.72}, "doubts_on_the_cross_section": "An attractive centre often captures much faster through its hydrogen-like states.", "direct_multiphonon_cross_section_at_300_K_cm²": {"DD-r²SCAN": 9.3e-24, "HISS": 1.6e-21, "r²SCAN": 4.7e-21}, "its_range_among_the_hybrids_in_decades": 2.2, "in_HSE06": {"coupling_eV_per_u½Å": 0.17, "coupling_taken_at": "C_Al–v_O(+2)", "Sommerfeld_factor_at_300_K": 30.0}}, "hole_capture": {"reaction": "C_Al–v_O(+2) + h⁺ → C_Al–v_O(+3)", "centre": "repulsive", "energy_released_eV": {"HSE06": 4.04, "DD-r²SCAN": 5.1, "HISS": 4.76, "r²SCAN": 3.16}, "Marcus's_barrier_eV": {"HSE06": 0.77, "DD-r²SCAN": 1.49, "HISS": 1.17, "r²SCAN": 0.32}, "emitted_light_eV": {"HSE06": 2.28, "DD-r²SCAN": 3.25, "HISS": 2.89, "r²SCAN": 1.43}, "its_width_at_0_K_eV": {"HSE06": 0.81, "DD-r²SCAN": 0.84, "HISS": 0.84, "r²SCAN": 0.8}, "absorbed_light_that_frees_the_carrier_eV": {"HSE06": 5.74, "DD-r²SCAN": 6.87, "HISS": 6.55, "r²SCAN": 4.8}, "doubts_on_the_cross_section": "A point charge overstates the repulsion of so heavy or weakly screened a carrier.", "direct_multiphonon_cross_section_at_300_K_cm²": {"HSE06": "under 1e-24", "DD-r²SCAN": "under 1e-24", "HISS": "under 1e-24", "r²SCAN": 6.6e-24}, "in_HSE06": {"coupling_eV_per_u½Å": 0.0083, "coupling_taken_at": "C_Al–v_O(+3)", "Sommerfeld_factor_at_300_K": 5.9e-06}}, "agreement_between_methods": {"the_level_lies": {"in the gap's lower half": "HSE06 and r²SCAN", "in the gap's upper half": "DD-r²SCAN and HISS"}, "the_lower_barrier_on_the_curves_is": {"the hole's": "DD-r²SCAN, HISS and r²SCAN"}, "the_electron's_capture_is": {"inverted": "HSE06, DD-r²SCAN, HISS and r²SCAN"}, "the_hole's_capture_is": {"inverted": "HSE06, DD-r²SCAN, HISS and r²SCAN"}, "range_of_λ_among_the_hybrids_as_percent_of_its_mean": 6}, "atoms_in_HSE06": {"orbital_that_takes_the_carrier": "By Löwdin's projections at x = 0.5 and one k-point, which can make like atoms differ, it has 30% on Al3 (mostly p), 17% on Al2 (mostly p), 16% on Al4 (mostly p) and 5% on O14 (mostly p), and 4% on the half of the atoms that is furthest from the defect.", "bonds_and_near_distances_that_change_most_Å_from_+3_to_+2": ["Al3–Al2 3.874 → 3.526", "Al3–Al4 3.120 → 2.854", "Al3–C1 4.221 → 4.036", "Al3–O17 1.792 → 1.933", "Al7–O13 1.973 → 1.887", "Al8–O15 2.128 → 2.052", "O14–Al5 2.035 → 1.964", "Al6–O12 1.967 → 1.901", "Al2–O16 1.751 → 1.817"], "shortest_distances_between_a_vacancy's_neighbours_Å": ["Al–Al 2.83 → 2.67 (2.65 in the perfect crystal)", "Al–C 2.96 → 2.92 (2.79 in the perfect crystal)", "Al–Al 3.12 → 2.85 (2.79 in the perfect crystal)", "Al–Al 3.87 → 3.53 (3.50 in the perfect crystal)", "Al–C 4.22 → 4.04 (3.22 in the perfect crystal)", "Al–C 4.53 → 4.45 (3.50 in the perfect crystal)"], "columns": "atom | place at x = 0, in Å from the defect's middle | move to x = 1, in Å | moments at x = 0 and 1, in μB | Bader charges likewise", "nearest_atoms": ["Al1 | 0.15 0.30 2.78 | 0.00 0.00 0.00 | 0.00 0.00 | 2.58 2.58", "C1 | 0.14 0.28 -0.22 | 0.00 0.01 0.00 | 0.00 0.01 | 2.42 2.42", "O1 | 0.77 1.39 -0.15 | 0.00 0.01 -0.01 | 0.00 0.00 | -1.40 -1.41", "O2 | -1.15 0.27 -0.21 | 0.00 0.01 0.02 | 0.00 0.01 | -1.42 -1.42", "O3 | 0.78 -0.83 -0.23 | 0.00 0.01 0.01 | 0.00 0.01 | -1.42 -1.43", "O4 | -0.62 1.79 2.09 | 0.00 0.00 0.00 | 0.00 0.00 | -1.72 -1.72", "O5 | 1.82 0.20 2.09 | 0.00 0.01 0.00 | 0.00 0.00 | -1.72 -1.72", "O6 | -0.76 -1.11 2.09 | 0.00 0.00 0.00 | 0.00 0.00 | -1.72 -1.72", "O7 | 1.93 0.45 -2.35 | 0.01 0.00 0.00 | 0.00 0.00 | -1.69 -1.70", "O8 | -1.36 0.36 4.11 | 0.00 0.00 0.00 | 0.00 0.00 | -1.73 -1.74", "O9 | -0.88 1.77 -2.36 | 0.00 0.01 0.00 | 0.00 0.01 | -1.69 -1.70", "O10 | 0.96 1.57 4.11 | 0.00 0.00 0.00 | 0.00 0.00 | -1.74 -1.74", "O11 | 0.85 -1.05 4.11 | 0.00 0.01 -0.01 | 0.00 0.00 | -1.74 -1.74", "Al2 | 0.18 -2.59 -0.92 | -0.06 0.07 -0.09 | 0.00 0.16 | 2.58 2.52", "Al3 | -2.47 -1.03 -3.28 | 0.20 -0.04 0.11 | 0.00 0.26 | 2.57 2.19", "Al4 | 0.21 -2.56 -3.75 | -0.06 0.06 0.07 | 0.00 0.17 | 2.57 2.42", "O12 | 1.48 -2.38 -2.26 | 0.05 -0.03 -0.01 | 0.00 0.04 | -1.72 -1.76", "O13 | -0.59 -3.61 -2.31 | -0.01 -0.10 0.01 | 0.00 0.05 | -1.73 -1.81", "O14 | -1.49 -2.30 -4.40 | -0.01 -0.05 -0.08 | 0.00 0.05 | -1.72 -1.77", "O15 | -1.45 -2.48 -0.19 | -0.02 -0.04 0.04 | 0.00 0.02 | -1.71 -1.73", "O16 | 1.08 -3.85 -0.10 | -0.03 0.05 -0.02 | 0.00 0.00 | -1.73 -1.72", "O17 | -3.75 -1.09 -4.52 | 0.06 0.02 0.05 | 0.00 0.00 | -1.73 -1.72", "Al5 | -2.24 -1.07 -5.84 | 0.00 -0.01 0.05 | 0.00 0.01 | 2.59 2.59", "Al6 | 2.54 -3.82 -1.45 | -0.02 0.01 -0.01 | 0.00 0.00 | 2.59 2.59", "Al7 | 0.15 -5.24 -3.15 | -0.01 0.01 0.00 | 0.00 0.01 | 2.59 2.59", "Al8 | -2.25 -3.87 1.21 | 0.00 0.01 -0.01 | 0.00 0.00 | 2.59 2.59"]}, "curves_in_HSE06": {"columns": "x | Q in u½Å | the cell's energy in eV above its own minimum, of C_Al–v_O(+3) | of C_Al–v_O(+2). Brackets mark a point that the curve leaves out, as one charge's electrons are changing their state there or before it, and a dash one that wasn't obtained.", "points": ["-1.36 | -2.57 | 2.604 | –", "-1.00 | -1.89 | 1.402 | –", "-0.66 | -1.24 | 0.601 | (2.832)", "-0.32 | -0.60 | 0.141 | (2.088)", "0.00 | 0.00 | 0.000 | 1.301", "0.25 | 0.47 | 0.086 | 0.747", "0.50 | 0.95 | 0.344 | 0.336", "0.75 | 1.42 | 0.773 | 0.085", "1.00 | 1.89 | 1.369 | 0.000", "1.32 | 2.50 | 2.376 | 0.144", "1.99 | 3.77 | 5.260 | 1.404", "2.34 | 4.43 | 7.080 | 2.602"]}, "host_crystal": {"primitive_cell_Å": ["-4.7596 0.0000 0.0000", "2.3798 -4.1219 0.0000", "-2.3798 1.3740 4.3321"], "supercell_matrix": [[-2, -3, -1], [0, 2, -1], [3, 0, -1]], "nearest_image_Å": 12.7, "means_over_directions_in_r²SCAN": {"optical_permittivity": 3.1, "static_permittivity": 10.1, "mean_longitudinal_optical_phonon_meV": 108}, "masses_of_one_band_and_valley_in_HSE06": {"electron": {"density_of_states": 0.38, "harmonic_mean": 0.38}, "hole": {"density_of_states": 2.1, "harmonic_mean": 0.9}}}, "notes_on_the_results": {"notes_with_values_in_HSE06_unless_they_name_another_method": ["In C_Al–v_O(+3), C has left its site.", "This C_Al–v_O(+2) lies 0.47 eV above the lowest that was found at that charge, and so is metastable. The level between the two charges' lowest states is at 3.57 eV from the valence band's edge.", "In C_Al–v_O(+2), C has left its site.", "C_Al–v_O(+2) is never the lowest charge (a negative U), by at least 0.43 eV: +3 and +1 are equal at 3.14 eV from the valence band's edge.", "In HSE06, DD-r²SCAN, HISS and r²SCAN the charge correction of C_Al–v_O(+3) is large or fits poorly, so the level is less sure.", "In HSE06 the range of the electron's barrier includes an extension from a point at which two orbitals seem to mix, which tends to be too high."]}, "run_times": ["HSE06 relaxation and search for lower electronic states in our DFT code, 4 runs (189 atoms): 17 to 23 s each on one H100.", "HSE06 in our DFT code: both charges' relaxations, the points of both curves, and the searches for lower electronic states (189 atoms): 144 s on one H100.", "HSE06 relaxation of the perfect supercell, and band edges in the primitive cell, in our DFT code (190 atoms): 22 s on one H200.", "HSE06 electron–phonon couplings with the band edges in our DFT code (189 atoms): 108 s on one H100.", "DD-r²SCAN in our DFT code: both charges' relaxations, the points of both curves, and the searches for lower electronic states (189 atoms): 159 s on one H100.", "DD-r²SCAN relaxation of the perfect supercell, and band edges in the primitive cell, in our DFT code (190 atoms): 14 s on one H200.", "HISS in our DFT code: both charges' relaxations, the points of both curves, and the searches for lower electronic states (189 atoms): 170 s on one H100.", "HISS relaxation of the perfect supercell, and band edges in the primitive cell, in our DFT code (190 atoms): 28 s on one H200.", "r²SCAN in our DFT code: both charges' relaxations, the points of both curves, and the searches for lower electronic states (189 atoms): 630 s on 32 vCPUs (AMD EPYC 9755).", "r²SCAN relaxation of the perfect supercell, and band edges in the primitive cell, in our DFT code (190 atoms): 12 s on 32 vCPUs (AMD EPYC)."]}